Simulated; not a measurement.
{"formula": "Cu2PdSnS4", "space_group": "I-42m", "property": "Bader charges", "method": {"name": "r²SCAN, with Bader's analysis of the density", "program": "our DFT code", "known_error": "In our tests on over 100 crystals, our DFT code's and VASP's mean charges of an element differed by 0.01 e in the median, and by about 0.3 e at most, in perchlorates, where our DFT code's match a calculation with all the electrons."}, "notes": ["A Bader charge is not an oxidation state: in a salt it's usually smaller, and in an alloy it also counts how the atoms share the space.", "Our own script averages the atoms' charges, and gives any maximum of the density on a bond between two like atoms of a non-metal or metalloid to those atoms.", "Electrons between the atoms, as in an electride, count as an atom's unless the density has a maximum there.", "The values leave out spin–orbit coupling."], "caution": "The crystal's structure or ground state is in some doubt; see the notes after the results.", "structure": {"cell": {"a": 5.408, "c": 10.856}, "sites": [["Cu", "4d", 0, 0.5, 0.25], ["Pd", "2a", 0, 0, 0], ["Sn", "2b", 0, 0, 0.5], ["S", "8i", 0.2433, 0.2433, 0.1365]], "relaxed_in": "r²SCAN", "starting_structure": "a calculated one from the Alexandria database"}, "values": {"mean_charges_e": {"Cu": 0.59, "Pd": 0.28, "Sn": 1.46, "S": -0.73}, "mean_basin_volumes_Å3": {"Cu": 13.3, "Pd": 20.1, "Sn": 19.1, "S": 23.2}}, "ground_state": {"method": "r²SCAN", "program": "our DFT code", "energy_above_hull_meV_per_atom": 120, "magnetic_order": "ferromagnetic", "kind_of_order_is_decided_in_this_method": false}, "notes_on_the_results": {"notes": ["The remaining notes are on the crystal's structure and ground state.", "DFT often gives a metal weak moments that the real one lacks, so this one's may not be real."]}, "run_times": {"this_property": ["Our DFT code, r²SCAN single point with Bader charges (8 atoms, 600 k-points, spin-polarised): 2.0 min on 4 vCPUs (Intel Xeon)."]}}